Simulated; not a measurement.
{"formula": "LaAuOS", "space_group": "P2_1", "property": "refractive index and optical absorption", "method": {"name": "r²SCAN by independent particles, moved to HSE06's gap, without excitons, local fields, phonons or spin–orbit coupling", "program": "dft", "known_error": "In our tests on 54 crystals with direct gaps over 1.2 eV, it missed the refractive index measured below the gap by 3% on average, while Abbe numbers were about a quarter too high, and absorption near the edge was often only half the measured."}, "notes": ["If p, d or f levels of Au form a band edge, spin–orbit coupling mixes them, which can brighten a weak or forbidden transition, though not one that parity forbids, and can shrink the spread between polarisations. r²SCAN misplaces the f levels of La, so the transitions from or to them are unreliable.", "The onsets share the error of HSE06's gap. In our tests on 150 semiconductors to which it gave 1 to 4 eV, HSE06 missed the measured gap by 0.3 eV on average, and was up to about 1 eV too narrow in ionic ones.", "Coordinates of k are in the reciprocal axes of the conventional cell.", "The remaining notes are on the crystal's structure and ground state.", "In our tests on compounds of Rh, Ir, Pd, Pt or Au with oxygen or a halogen, the gap in r²SCAN was typically 30 to 50% narrower than HSE06's, which may itself be too wide."], "caution": "Some of these results are doubtful; see the notes after them.", "structure": {"cell": {"a": 5.921, "b": 5.921, "c": 11.137, "beta": 96.64}, "sites": [["La", "2a", 0.0203, -0.0028, 0.1068], ["La", "2a", 0.4769, 0, 0.8933], ["Au", "2a", 0.1994, 0.3157, 0.4915], ["Au", "2a", 0.5, 0.0612, 0.2907], ["O", "2a", 0.2496, 0.7458, 0.0003], ["O", "2a", 0.2498, 0.2458, 0.997], ["S", "2a", 0.2159, 0.3399, 0.2877], ["S", "2a", 0.2206, 0.2874, 0.6978]], "relaxed_in": "r²SCAN", "starting_structure": "a calculated one from the Open Quantum Materials Database"}, "values": {"refractive_index_at_long_wavelengths": 2.25, "electronic_permittivity": 5.06, "refractive_index_at_589_nm": 2.36, "refractive_index_at_589_nm_by_polarisation": {"along b": 2.32, "along a": 2.33, "perpendicular to the ab plane": 2.43}, "birefringence_at_long_wavelengths": 0.105, "birefringence_at_589_nm": 0.109, "abbe_number": 15, "onset_of_direct_absorption_at_1_per_μm_eV": 3.44, "onset_above_band_gap_eV": 0.21, "onset_of_direct_absorption_at_10_per_μm_eV": 3.66, "direct_absorption_at_589_nm_per_μm": 0, "efficiency_of_an_ideal_solar_cell_0.5_μm_thick_by_direct_absorption_percent": 1.4}, "ground_state": {"method": "r²SCAN", "program": "dft", "energy_above_hull_meV_per_atom": 87, "magnetic_order": "none"}, "notes_on_the_results": {"notes": ["Every transition is moved up by 0.71 eV, which makes the least direct gap 3.44 eV, as in HSE06. The band gap in HSE06 is 3.23 eV, and without phonons nothing is absorbed between the two.", "The transition across r²SCAN's least direct gap, at the zone-boundary point k = (0, 0, 0.5), is weak: its Kane energy 2|p|²/m is 0.52 eV, as a mean over polarisations. The first transition at that point whose mean Kane energy is 1 eV or more lies 0.27 eV higher.", "Some polarisation reaches 1 per μm at 3.44 eV, and at 3.59 eV all of them do, a spread of 0.15 eV. The first polarisation lies along b and the last at 7° from c, 90° apart.", "Up to 10 eV, the mean ε₂, smoothed by 0.1 eV, has peaks of 4.6 at 4.3 eV and 6.4 at 6.9 eV.", "Spin–orbit coupling, which is left out, narrows the least direct gap by 0.16 eV, and may move the onsets by as much.", "The remaining notes are on the crystal's structure and ground state.", "The crystal lies 87 meV per atom above another structure of this formula, one from OQMD in space group Cmme."]}, "run_times": {"this_property": ["HSE06 single point with band energies (16 atoms, 24 k-points, bands at 5 k-points): 32 s on 16 vCPUs (AMD EPYC).", "r²SCAN single point with independent-particle optics (16 atoms, 48 k-points, 24-point k-mesh for the optics, 204 bands, k·p interpolation between the k-points): 2.5 min on 4 vCPUs (AMD EPYC).", "r²SCAN single point with independent-particle optics (16 atoms, 48 k-points, 1 k-point for the optics, 80 empty bands): 66 s on 4 vCPUs (AMD EPYC).", "Together these used 23 vCPU-minutes."]}}